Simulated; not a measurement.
{"series": "elimination from an adsorbed fragment, as the site changes (reaction: GeCl₃* + H* → GeCl₂* + HCl(g); crystal: Ge; face: (001)-2×1; cover of the other sites: H)", "what_changes": "the site", "about": "These values are gathered from the members' own records, and the series may have further members that aren't given here. A pair of members is compared in the methods that have both. The methods disagree on it if two put it in opposite orders, each by more than any stated margin, and it's otherwise too close to tell if one is within that margin. Signs are counted likewise. A percentage is null where the mean size is within the margin. Agreement between methods doesn't show that they're right.", "quantities": [{"quantity": "the largest rise on the whole way from the reactants to the products, any desorption included, in eV", "methods_and_checks": [{"for": ["at neighbouring atoms of two dimers in one row (Ge–GeCl₃ and Ge–H)"], "about": "Plane-wave PAW DFT on slabs in the DFT code, with no zero-point terms. A learned potential proposed the structures, r²SCAN+rVV10 converged them, and any other method is a single point on those. This sort of step hasn't been checked against measurements. Where 17 of our saddles' energies from the gas were set against experiments, mostly for small molecules on silicon and metals, r²SCAN+rVV10 was off by 0.38 eV on average (70% of their mean size), and too low in 16. On the same structures the error was 0.30 eV (55%) in rev-vdW-DF2, 0.28 eV (51%) in RPBE. RPBE has no dispersion term, so can put a state that dispersion binds, as it does a large adsorbed molecule, far too high. The methods' agreement is therefore also counted without it."}, {"for": ["at the two atoms of one dimer (Ge–GeCl₃ and Ge–H)"], "about": "Plane-wave PAW DFT on slabs in the DFT code, with no zero-point terms. A learned potential proposed the structures, r²SCAN+rVV10 converged them, and any other method is a single point on those. This sort of step hasn't been checked against measurements. Where 17 of our saddles' energies from the gas were set against experiments, mostly for small molecules on silicon and metals, r²SCAN+rVV10 was off by 0.38 eV on average (70% of their mean size), and too low in 16. On the same structures the error was 0.30 eV (55%) in rev-vdW-DF2, 0.28 eV (51%) in RPBE. RPBE has no dispersion term, so can put a state that dispersion binds, as it does a large adsorbed molecule, far too high. The methods' agreement is therefore also counted without it. A value “on a cluster” is a hybrid's on the slab, corrected to the named method on a cluster that is cut from it, and so isn't independent of that hybrid's."}], "members": [{"member": "at neighbouring atoms of two dimers in one row (Ge–GeCl₃ and Ge–H)", "note": "Its own record lists a doubt. Its largest rise ends at a product far above its lowest.", "r²SCAN+rVV10": 2.3, "HSE06-D3(BJ)": 2.37, "rev-vdW-DF2": 1.91, "RPBE": 1.84}, {"member": "at the two atoms of one dimer (Ge–GeCl₃ and Ge–H)", "note": "No saddle was found. Its own record lists a doubt. Its largest rise ends at a product far above its lowest.", "r²SCAN+rVV10": 2.43, "CCSD(T) on a cluster": 2.46, "HSE06-D3(BJ)": 2.4, "rev-vdW-DF2": 1.87, "RPBE": 1.71, "ωB97M-V on a cluster": 2.42}], "agreement": {"margin": 0.03, "all methods but RPBE and CCSD(T) on a cluster and ωB97M-V on a cluster": {"on_each_member's_sign": {"agree": 2, "disagree": 0}, "on_each_pair's_order": {"agree": 0, "disagree": 1}}, "all methods": {"on_each_member's_sign": {"agree": 2, "disagree": 0}, "on_each_pair's_order": {"agree": 0, "disagree": 1}}, "HSE06-D3(BJ) against r²SCAN+rVV10": {"on_each_member's_sign": {"agree": 2, "disagree": 0}, "on_each_pair's_order": {"agree": 0, "disagree": 0, "too_close_to_tell": 1}, "mean_difference": 0.02, "mean_absolute_difference_as_percent_of_the_mean_size": 2.1, "mean_absolute_difference_in_changes_between_members_as_percent_of_their_mean_size": 76.9}, "rev-vdW-DF2 against r²SCAN+rVV10": {"on_each_member's_sign": {"agree": 2, "disagree": 0}, "on_each_pair's_order": {"agree": 0, "disagree": 1}, "mean_difference": -0.475, "mean_absolute_difference_as_percent_of_the_mean_size": 20.1, "mean_absolute_difference_in_changes_between_members_as_percent_of_their_mean_size": 130.8}, "RPBE against r²SCAN+rVV10": {"on_each_member's_sign": {"agree": 2, "disagree": 0}, "on_each_pair's_order": {"agree": 0, "disagree": 1}, "mean_difference": -0.59, "mean_absolute_difference_as_percent_of_the_mean_size": 24.9, "mean_absolute_difference_in_changes_between_members_as_percent_of_their_mean_size": 200.0}}}]}